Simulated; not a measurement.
{"formula": "Mg2TiO2(BO3)", "space_group": "Pbam", "property": "electric field gradients and quadrupole couplings", "method": {"name": "r²SCAN+U (U = 1.4 eV on Ti)", "program": "dft", "known_error": "In our tests on 74 crystals, none a known magnet or with a U, 83 quadrupole couplings lay typically 10% from the measured ones, but small ones can be far off, and in four salts with nearly degenerate d orbitals Fe's Mössbauer splittings were mostly 1.6 to 3 times too large."}, "notes": ["The gradients are for atoms at rest. Vzz is the tensor's principal value of largest size. A coupling is the size of eQVzz/h, for the isotope's tabulated quadrupole moment Q (Stone, IAEA, INDC(NDS)-0833, 2021). A site's number counts its element's sites in the structure's order.", "The gradients are those of the magnetic state, whose order, uneven filling of the orbitals or slight distortion can give a site a gradient or an asymmetry that the structure's symmetry forbids. Where it makes a site's atoms differ, the largest is given. An NQR line leaves out the hyperfine field of that order, which would split it.", "The remaining notes are on the crystal's structure and ground state.", "r²SCAN+U can choose the wrong magnetic order, or give one to a crystal that really has none.", "A U can give moments to a compound with one d electron that really has none, as it does the metal SrVO₃, and VO₂, whose ions really pair."], "caution": "Some of these results are doubtful; see the notes after them.", "structure": {"cell": {"a": 9.278, "b": 12.378, "c": 3.057}, "sites": [["Mg", "2a", 0, 0, 0], ["Mg", "2d", 0, 0.5, 0.5], ["Mg", "4g", 0.0058, 0.2816, 0], ["Ti", "4h", 0.2407, 0.1153, 0.5], ["B", "4h", 0.223, 0.8605, 0.5], ["O", "4g", 0.1098, 0.1422, 0], ["O", "4g", 0.1142, 0.5784, 0], ["O", "4h", 0.1287, 0.3582, 0.5], ["O", "4h", 0.1463, 0.9568, 0.5], ["O", "4h", 0.1459, 0.7644, 0.5]], "relaxed_in": "r²SCAN+U (U = 1.4 eV on Ti)", "starting_structure": "a calculated one from the Materials Project"}, "values": {"sites": {"Mg1": {"Vzz_1e21_V_per_m2": -1.5, "asymmetry": 0.12, "isotope": "25Mg", "quadrupole_coupling_size_MHz": 7.21, "highest_NQR_line_MHz": 2.16}, "Mg2": {"Vzz_1e21_V_per_m2": 0.62, "asymmetry": 0.99, "isotope": "25Mg", "quadrupole_coupling_size_MHz": 2.97, "highest_NQR_line_MHz": 0.788}, "Mg3": {"Vzz_1e21_V_per_m2": -2.1, "asymmetry": 0.05, "isotope": "25Mg", "quadrupole_coupling_size_MHz": 10.1, "highest_NQR_line_MHz": 3.03}, "Ti": {"Vzz_1e21_V_per_m2": -4.68, "asymmetry": 0.91, "isotope": "49Ti", "quadrupole_coupling_size_MHz": 28.0, "highest_NQR_line_MHz": 5.46}, "B": {"Vzz_1e21_V_per_m2": 2.79, "asymmetry": 0.08, "Vzz_axis": "along c", "isotope": "11B", "quadrupole_coupling_size_MHz": 2.74, "highest_NQR_line_MHz": 1.37}, "O1": {"Vzz_1e21_V_per_m2": -0.67, "asymmetry": 0.57, "isotope": "17O", "quadrupole_coupling_size_MHz": 0.414, "highest_NQR_line_MHz": 0.117}, "O2": {"Vzz_1e21_V_per_m2": 3.01, "asymmetry": 0.88, "isotope": "17O", "quadrupole_coupling_size_MHz": 1.86, "highest_NQR_line_MHz": 0.503}, "O3": {"Vzz_1e21_V_per_m2": 6.07, "asymmetry": 0.91, "isotope": "17O", "quadrupole_coupling_size_MHz": 3.76, "highest_NQR_line_MHz": 1.01}, "O4": {"Vzz_1e21_V_per_m2": 6.06, "asymmetry": 0.82, "isotope": "17O", "quadrupole_coupling_size_MHz": 3.75, "highest_NQR_line_MHz": 1.02}, "O5": {"Vzz_1e21_V_per_m2": 5.51, "asymmetry": 0.81, "isotope": "17O", "quadrupole_coupling_size_MHz": 3.41, "highest_NQR_line_MHz": 0.931}}}, "ground_state": {"method": "r²SCAN+U", "program": "dft", "energy_above_hull_meV_per_atom": 0, "magnetic_order": "antiferromagnetic"}, "notes_on_the_results": {"notes": ["By Löwdin's projections, B's p orbital along the axis of Vzz holds 0.53 electrons, and the two across it 0.64 each on average. These counts move charge from anions to cations, so they compare only between sites with like neighbours, and to about 0.03 electron. In our tests an imbalance of under 0.2 electron followed the gradient poorly.", "Where the asymmetry is near 1, Vzz's sign and axis say little.", "The remaining notes are on the crystal's structure and ground state.", "The electrons with a U may settle in several states, and this is the lowest that a search found in this cell."]}, "run_times": {"this_property": ["r²SCAN+U single point with electric field gradients (72 atoms, 60 k-points, spin-polarised): 96 s on 16 vCPUs (AMD EPYC).", "r²SCAN+U single point (72 atoms, 60 k-points, spin-polarised): 2.6 min on 16 vCPUs (AMD EPYC).", "Together these used 67 vCPU-minutes."]}}